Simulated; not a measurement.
{"formula": "RuRhP", "space_group": "F-43m", "property": "relaxed structure and formation energy", "method": {"name": "r²SCAN", "program": "dft", "known_error": "On compounds other than oxides and halides in our tests, it missed measured formation enthalpies by 0.06 eV per atom and volumes by 1.6% on average. Its competing phases and elements may have used any of our builds. Put on one zero, their energies agreed within 0.13 meV per atom in nine of ten, but about one magnetic run in fifty ended in another state."}, "notes": ["A learned potential took the relaxation's first steps, and DFT finished it. No distortion of lower symmetry was looked for, except any that an order of spins or orbitals brings, so the crystal may be unstable against one.", "The hull is built from a list of measured and predicted phases of these elements, in the same method. Most of those were relaxed by a learned potential and then loosely by DFT, which in a few left the potential's cell as it was.", "In our tests the cohesive energies of 22 transition metals missed by 0.4 eV per atom on average, and a compound carries its elements' errors in proportion.", "The states at the Fermi level are averaged over about 0.1 eV.", "The formation energy is relative to hcp Ru, fcc Rh and black P (measured enthalpies usually start from red P or else from white P, which lies higher).", "Our list of phases has no other structure of this formula, so none was compared."], "values": {"formation_energy_eV_per_atom": -0.605, "energy_above_hull_meV_per_atom": 49, "cohesive_energy_eV_per_atom": 5.65, "band_gap_eV": 0.0, "states_at_fermi_level_per_eV_per_atom": 0.93, "unenhanced_sommerfeld_coefficient_mJ_per_K2_per_mol_of_atoms": 2.19, "density_g_per_cm3": 9.33, "volume_Å3_per_atom": 13.94, "magnetic_order": "none", "dimensions_of_bonding": 3, "is_polar": false, "nearest_neighbours_Å": {"Rh–P": 2.39, "Ru–P": 2.39}, "neighbours": {"Ru": "4 P at 2.39 Å and 6 Rh at 2.75 Å [RuP₄ tetrahedron]", "Rh": "4 P at 2.39 Å and 6 Ru at 2.75 Å [RhP₄ tetrahedron]", "P": "4 Rh at 2.39 Å and 4 Ru at 2.39 Å [PRh₄Ru₄ cube]"}, "shortest_distances_of_other_pairs_Å": {"Ru–Ru": 3.9, "Rh–Rh": 3.9}, "lowest_mixture_of_other_formulas": [{"formula": "Ru2RhP2", "space_group": "P-3m1", "share_of_atoms": 0.556, "formation_energy_eV_per_atom": -0.671, "structure_is_from": "our own calculations"}, {"formula": "Rh2P", "space_group": "Fm-3m", "share_of_atoms": 0.333, "formation_energy_eV_per_atom": -0.844, "structure_is_from": "the Materials Project"}, {"formula": "Ru", "share_of_atoms": 0.111}], "energy_above_that_mixture_meV_per_atom": 49}, "structure": {"cell": {"a": 5.51}, "sites": [["Ru", "4a", 0, 0, 0], ["Rh", "4b", 0.5, 0.5, 0.5], ["P", "4c", 0.25, 0.25, 0.25]], "relaxed_in": "r²SCAN", "before_relaxation": {"source": "a calculated one from the Alexandria database", "space_group": "F-43m", "cell": {"a": 5.555}, "sites": [["Ru", "4a", 0, 0, 0], ["Rh", "4b", 0.5, 0.5, 0.5], ["P", "4c", 0.25, 0.25, 0.25]]}}, "notes_on_the_results": {"notes": ["Through its 4 P, Ru shares edges with 6 Rh, and corners with 12 Ru (Ru–P–Ru 109°) and 4 Rh. Through its 4 P, Rh shares edges with 6 Ru, and corners with 4 Ru and 12 Rh (Rh–P–Rh 109°).", "No lower state came from starting with parallel or opposed spins."]}, "run_times": {"relaxation_and_ground_state": ["The learned potential PET-MAD, first guess at the structure, which DFT may not use (3 atoms): 11 s on 4 vCPUs (Intel Xeon).", "r²SCAN single point, 13 runs: from 3 s (3 atoms, 9×9×9 k-mesh, light settings) to 16 s (6 atoms, 512 k-points, spin-polarised, light settings) on 4 vCPUs (AMD EPYC), summing to 1.7 min.", "r²SCAN relaxation, 2 runs (3 atoms, 4 steps): 8 s (1,024 k-points) and 11 s (17×17×17 k-mesh) on 4 vCPUs (AMD EPYC).", "r²SCAN single point with band energies (3 atoms, 1,024 k-points, bands at 177 k-points): 8 s on 4 vCPUs (AMD EPYC).", "Together these used 9.2 vCPU-minutes."]}}